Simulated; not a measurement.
{"formula": "La2ScAlO6", "space_group": "P2_1/c", "property": "point defect", "of": {"defect": "N on O's site", "site": ["O", "4e", 0.3273, 0.2322, 0.0394]}, "method": {"name": "DD-RSH-CAM supercell at one k-point, with the atoms held where r²SCAN left them after a search in PBEsol, and corrected for its size", "program": "VASP 6.6.1, with our DFT code for the band gap and the permittivities, and pydefect 0.10.1 for the correction", "known_error": "Four deep acceptors' levels were 0.4 to 1.2 eV deeper than measured."}, "notes": ["In our tests on nine oxides of Zn, Cd or main-group metals, DD-RSH-CAM's gap was always wider than the measured one, by 0.7 eV on average. So this gap may be too wide, and levels may lie nearer one edge or both than is given.", "The remaining notes are on the crystal's structure and ground state.", "The gap in r²SCAN is typically 20 to 30% too narrow, by our tests."], "caution": "Some of these results are doubtful; see the notes after them.", "values": {"host_band_gap_eV": 6.93, "stable_charges": [3, 2, 0, -1], "further_charges_may_be_stable": true, "transition_levels": [{"charges": "+3/+2", "above_valence_band_eV": 2.1, "below_conduction_band_eV": 4.83}, {"charges": "+2/0", "above_valence_band_eV": 2.25, "below_conduction_band_eV": 4.69}, {"charges": "0/-1", "above_valence_band_eV": 2.93, "below_conduction_band_eV": 4.0}]}, "structure": {"cell": {"a": 5.555, "b": 5.548, "c": 9.593, "beta": 125.12}, "sites": [["La", "4e", 0.257, 0.0227, 0.7509], ["Sc", "2a", 0, 0, 0], ["Al", "2d", 0.5, 0, 0.5], ["O", "4e", 0.1869, 0.0118, 0.2605], ["O", "4e", 0.2743, 0.7136, 0.0391], ["O", "4e", 0.3273, 0.2322, 0.0394]], "relaxed_in": "r²SCAN", "starting_structure": "a calculated one from the Alexandria database"}, "ground_state": {"method": "r²SCAN", "program": "our DFT code", "energy_above_hull_meV_per_atom": 17, "magnetic_order": "none"}, "notes_on_the_results": {"notes": ["Charges from +3 to −1 were calculated, in a supercell of 80 atoms whose images lie 11.1 Å apart. There, at one mean-value k-point, away from Γ, VASP relaxed 20 defect structures with PBEsol, and then, with r²SCAN, the best at each charge that the defect held. A relaxation stops, often at its first step in the second functional, once it is predicted to gain under 4 meV more in the first or 8 meV in the second, and that gain is counted. One that runs out of steps may have up to 50 meV left. The size correction (after Kumagai and Oba) uses a static permittivity of 26 to 30 by axis. Of three sites it is on the one that is lowest at a charge of −1, by 0.00 and 0.02 eV in PBEsol. Its other charges were started only there, and on another site its levels may differ.", "VASP then ran DD-RSH-CAM on five of the defect's structures and on the perfect cell, with the atoms held. Those are the states that were stable in r²SCAN or might become so, and the hybrid hasn't tested any other charge. The valence-band top is the perfect cell's highest level, moved by r²SCAN's step from its k-point to the true top, and the gap of 6.9 eV is DD-RSH-CAM's by our DFT code. DD-RSH-CAM's share of exact exchange falls from 100% at short range to 22% at long range, which is the inverse of the crystal's electronic permittivity, and is half way between at 0.3 Å.", "As the Fermi level rises through the gap, the defect's charge goes from +3 to +2, then 0, then −1. (+3/+2) lies 2.10 eV above the valence-band top and 4.83 eV below the conduction-band bottom. (+2/0) lies 2.25 eV above the valence-band top and 4.69 eV below the conduction-band bottom. It takes more than one electron at once (negative U), and there the charge +1 lies 0.13 eV higher. (0/−1) lies 2.93 eV above the valence-band top and 4.00 eV below the conduction-band bottom.", "Counting from the valence-band top, the study from r²SCAN's energies, in HSE06's gap of 5.9 eV, has (+3/+2) at 1.18 eV; (+2/0) at 1.45 eV; (0/−1) at 2.10 eV. That puts (+3/+2) 4.73 eV, (+2/0) 4.45 eV and (0/−1) 3.81 eV below HSE06's conduction-band bottom.", "At a charge of −1, it has 1 Al at 1.93 Å, 1 Sc at 2.03 Å and 3 La at 2.42 to 2.71 Å, where O had 1 Al at 1.92 Å, 1 Sc at 2.08 Å and 3 La at 2.46 to 2.81 Å. At a charge of 0, with one unpaired electron and 71% of the atoms' spin on one N, it has 1 Al at 1.95 Å, 1 Sc at 2.15 Å and 3 La at 2.48 to 2.77 Å, where O had 1 Al at 1.92 Å, 1 Sc at 2.08 Å and 3 La at 2.46 to 2.81 Å. At a charge of +2, with one unpaired electron and 70% of the atoms' spin on one N, it has 1 O at 1.42 Å, 1 Al at 1.95 Å and 1 La at 2.54 Å, where O had 1 Al at 1.92 Å, 1 Sc at 2.08 Å and 3 La at 2.46 to 2.81 Å (of which 2 La are now 2.99 to 3.35 Å away and 1 Sc is now 2.37 Å away), and lies 0.7 Å off the site. At a charge of +3, it has 2 O at 1.46 to 1.50 Å, 1 Al at 1.84 Å and 1 La at 2.49 Å, where O had 1 Al at 1.92 Å, 1 Sc at 2.08 Å and 3 La at 2.46 to 2.81 Å (of which 2 La are now 2.87 to 3.95 Å away and 1 Sc is now 3.30 Å away), and lies 1.3 Å off the site.", "At a charge of +3, DD-RSH-CAM leaves a force of 0.8 eV/Å, net of any in the perfect cell, on an atom, so that state might gain up to some tenths of an eV by relaxing.", "Much of the conduction-band bottom lies on La, whose 4f levels r²SCAN misplaces, so the defect's levels are less sure than usual.", "No charge more positive than +3 was calculated, though it may reach one, so a level may be missing. Only the nearest neighbours are listed, so longer bonds may be left out."]}, "run_times": {"this_property": ["Our DFT code, r²SCAN DFPT permittivity and Born charges with their ground state (20 atoms, 36 k-points, further k-points of its own for the field's response): 17 s on 16 vCPUs (AMD EPYC).", "Our DFT code, RPA@r²SCAN dielectric matrix at one q-point with its ground state (20 atoms, 2 k-points, 1,009 empty bands, 150 eV screening cutoff): 28 s on 16 vCPUs (Intel Xeon).", "Our DFT code, DD-RSH-CAM single point (20 atoms, 24 k-points): 37 s on 16 vCPUs (AMD EPYC).", "Our DFT code, DD-RSH-CAM's screened stand-in single point with band energies (20 atoms, 24 k-points, bands at 4 k-points): 59 s on 16 vCPUs (AMD EPYC).", "Our DFT code, r²SCAN single point (20 atoms, 36 k-points): 9 s on 4 vCPUs (Intel Xeon).", "Our DFT code, HSE06 single point with band energies (20 atoms, 24 k-points, bands at 4 k-points): 1.7 min on 16 vCPUs (AMD EPYC).", "Our DFT code, r²SCAN single point with band energies (20 atoms, 72 k-points, bands at 4 k-points): 17 s on 4 vCPUs (Intel Xeon).", "Our DFT code, r²SCAN DFPT Γ-point phonons, permittivity and Born charges with their ground state (20 atoms, 36 k-points, further k-points of its own for the field's response): 44 s on 16 vCPUs (AMD EPYC).", "pydefect, finite-size charge corrections, 26 runs: 2 to 4 s each on 4 vCPUs, summing to 64 s.", "Its runs, timed or not, include those on the perfect crystal, and the semilocal search for the defect's structures."]}}